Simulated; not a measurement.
{"formula": "Hf4CuAlN2", "space_group": "P-6m2", "property": "relaxed structure and formation energy", "method": {"name": "r²SCAN", "program": "dft", "known_error": "On compounds other than oxides and halides in our tests, it missed measured formation enthalpies by 0.06 eV per atom and volumes by 1.6% on average. Its competing phases and elements may have used any of our builds. Put on one zero, their energies agreed within 0.13 meV per atom in nine of ten, but about one magnetic run in fifty ended in another state."}, "notes": ["A learned potential took the relaxation's first steps, and DFT finished it. No distortion of lower symmetry was looked for, except any that an order of spins or orbitals brings, so the crystal may be unstable against one.", "The values with spin–orbit coupling rest on a further run, with no atom moved. All the others leave it out.", "The hull is built from a list of measured and predicted phases of these elements, in the same method. Most of those were relaxed by a learned potential and then loosely by DFT, which in a few left the potential's cell as it was.", "In our tests the cohesive energies of 22 transition metals missed by 0.4 eV per atom on average, and a compound carries its elements' errors in proportion.", "The states at the Fermi level are averaged over about 0.1 eV.", "A label such as Hf1 counts that element's sites, in the structure's order.", "The formation energy is relative to hcp Hf, fcc Cu, fcc Al and N₂ molecules.", "Our list of phases has no other structure of this formula, so none was compared."], "values": {"formation_energy_eV_per_atom": -1.047, "energy_above_hull_meV_per_atom": 124, "cohesive_energy_eV_per_atom": 6.36, "band_gap_eV": 0.0, "states_at_fermi_level_per_eV_per_atom": 0.39, "unenhanced_sommerfeld_coefficient_mJ_per_K2_per_mol_of_atoms": 0.92, "density_g_per_cm3": 11.32, "volume_Å3_per_atom": 15.27, "magnetic_order": "none", "formation_energy_with_spin_orbit_eV_per_atom": -1.048, "band_gap_with_spin_orbit_eV": 0.0, "states_at_fermi_level_with_spin_orbit_per_eV_per_atom": 0.42, "dimensions_of_bonding": 3, "is_polar": false, "nearest_neighbours_Å": {"Hf–N": 2.23, "Hf–Cu": 2.78, "Hf–Al": 2.93}, "neighbours": {"Hf1": "3 N at 2.25 Å, 3 Al at 2.93 Å and 9 Hf (3 at 3.15 and 6 at 3.19 Å)", "Hf2": "3 N at 2.23 Å, 3 Cu at 2.78 Å and 9 Hf (3 at 3.15 and 6 at 3.19 Å)", "Cu": "6 Hf at 2.78 Å and 6 Cu at 3.19 Å [distorted anticuboctahedron]", "Al": "6 Hf at 2.93 Å and 6 Al at 3.19 Å [anticuboctahedron]", "N": "6 Hf (3 at 2.23 and 3 at 2.25 Å) [NHf₆ octahedron]"}, "lowest_mixture_of_other_formulas": [{"formula": "Hf3N2", "space_group": "R-3m", "share_of_atoms": 0.625, "formation_energy_eV_per_atom": -1.608, "structure_is_from": "the Materials Project"}, {"formula": "HfCuAl", "space_group": "P-62m", "share_of_atoms": 0.375, "formation_energy_eV_per_atom": -0.441, "structure_is_from": "Alexandria"}], "energy_above_that_mixture_meV_per_atom": 124}, "structure": {"cell": {"a": 3.192, "c": 13.839}, "sites": [["Hf", "2g", 0, 0, 0.335], ["Hf", "2h", "1/3", "2/3", 0.1504], ["Cu", "1a", 0, 0, 0], ["Al", "1d", "1/3", "2/3", 0.5], ["N", "2i", "2/3", "1/3", 0.2414]], "relaxed_in": "r²SCAN", "before_relaxation": {"source": "a calculated one from the Open Quantum Materials Database", "space_group": "P-6m2", "cell": {"a": 3.199, "c": 13.849}, "sites": [["Hf", "2g", 0, 0, 0.3353], ["Hf", "2h", "1/3", "2/3", 0.1516], ["Cu", "1a", 0, 0, 0], ["Al", "1d", "1/3", "2/3", 0.5], ["N", "2i", "2/3", "1/3", 0.2428]]}}, "notes_on_the_results": {"notes": ["Through its 3 N, each Hf shares edges with 3 Hf, and corners with 9 Hf (Hf–N–Hf 90 to 179°). That count leaves out Cu and Al.", "No lower state came from starting with parallel spins."]}, "run_times": {"relaxation_and_ground_state": ["The learned potential PET-MAD, first guess at the structure, which DFT may not use (8 atoms): 17 s on 4 vCPUs (AMD EPYC).", "r²SCAN single point, 5 runs (8 atoms): from 14 s (363 k-points, light settings) to 37 s (1,024 k-points) on 4 vCPUs (Intel Xeon), summing to 2.1 min.", "r²SCAN relaxation (8 atoms, 432 k-points, 6 steps): 36 s on 4 vCPUs (Intel Xeon).", "r²SCAN relaxation (8 atoms, 1,024 k-points, 4 steps): 20 s on 16 vCPUs (Intel Xeon).", "r²SCAN single point with band energies (8 atoms, 432 k-points, bands at 164 k-points): 39 s on 4 vCPUs (Intel Xeon).", "r²SCAN single point with density of states (8 atoms, 243 k-points, 1,944-point k-mesh for the density of states): 43 s on 4 vCPUs (Intel Xeon).", "r²SCAN+SOC single point with density of states (8 atoms, 243 k-points, 1,944-point k-mesh for the density of states): 48 s on 16 vCPUs (Intel Xeon).", "Together these used 35 vCPU-minutes."]}}